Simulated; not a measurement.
{"formula": "La2Pd4CuAl3", "space_group": "P-4m2", "property": "orbital make-up of the electronic states", "method": {"name": "r²SCAN, with Löwdin's projections of the states", "program": "our DFT code", "known_error": "In our tests on 61 crystals, our DFT code and VASP agreed within 0.05 eV on a centre and 1 point on a share nine times in ten, but another choice of orbitals often changes a share by 10 to 60% of itself, and typically moves a centre by 0.1 eV, or by 0.3 for an early metal's d and 0.7 for a metal's p."}, "notes": ["Our DFT code projects the states on free atoms' orbitals, made orthogonal by Löwdin's method, and our own script averages over energy, so counts and shares are approximate.", "A shell's centre is the mean energy of the middle 80% of its filled states, over all its element's atoms, and its marks are the means around their 10% and 90% points. Its count includes its share of the bonds, so a formally empty shell has one too.", "Energies are from the Fermi level, and states are counted down to −12 eV, or −17 for La 5d and Al 3p. A shell may have gaps between its marks, so its centre is a mean and needn't be a level. Weight in a distant band can pull a mark far out, and the centre too.", "Densities of states are of both spins, and are converged to about 5%, except beside narrow peaks and in dips. Those at the Fermi level are averaged over about 0.1 eV, so beside a steep edge they take in its tail.", "The rest of the states lies in shells that aren't named, such as most elements' outer s, or in no orbital, as between the atoms. Most metals' empty p shells aren't projected on, so their neighbours' counts and shares take in part of that weight.", "The d shell of La is wide enough to take in part of the neighbours' states, so its weight in the filled states and at the Fermi level can be too high.", "The f shell of La is empty in the free atom, so its count is mixed in from other states, and its weight in the filled states and at the Fermi level depends much on the projection."], "values": {"filled_shells": {"La 5d": {"electrons_per_atom": 2.0, "centre_eV": -2.43, "lower_mark_eV": -5.7, "upper_mark_eV": -0.2}, "La 4f": {"electrons_per_atom": 0.2, "centre_eV": -2.0, "lower_mark_eV": -4.5, "upper_mark_eV": -0.2}, "Pd 4d": {"electrons_per_atom": 9.3, "centre_eV": -3.6, "lower_mark_eV": -4.8, "upper_mark_eV": -2.2}, "Cu 3d": {"electrons_per_atom": 9.7, "centre_eV": -2.64, "lower_mark_eV": -3.9, "upper_mark_eV": -1.7}, "Al 3p": {"electrons_per_atom": 2.1, "centre_eV": -2.66, "lower_mark_eV": -5.0, "upper_mark_eV": -0.3}}, "states_at_the_fermi_level_per_eV_per_atom": 0.59, "mean_states_per_eV_per_atom_in_ranges_from_the_fermi_level": {"−1.5 to 0 eV": 0.47, "−0.3 to 0 eV": 0.6, "0 to 0.3 eV": 0.65, "0 to 1.5 eV": 0.59}, "shares_at_the_fermi_level_percent": {"Al 3p": 36, "La 5d": 30, "Pd 4d": 15, "La 4f": 3, "Cu 3d": 2, "the rest": 14}, "states_at_the_fermi_level_per_eV_per_atom_of_its_element": {"La 5d": 0.89, "La 4f": 0.095, "Pd 4d": 0.22, "Cu 3d": 0.11, "Al 3p": 0.71}}, "structure": {"cell": {"a": 4.359, "c": 10.226}, "sites": [["La", "2g", 0, 0.5, 0.255], ["Pd", "1a", 0, 0, 0], ["Pd", "1b", 0.5, 0.5, 0], ["Pd", "2g", 0, 0.5, 0.633], ["Cu", "1c", 0.5, 0.5, 0.5], ["Al", "1d", 0, 0, 0.5], ["Al", "2g", 0, 0.5, 0.8801]], "relaxed_in": "r²SCAN", "starting_structure": "a calculated one from the Alexandria database"}, "ground_state": {"method": "r²SCAN", "program": "our DFT code", "energy_above_hull_meV_per_atom": 36, "magnetic_order": "none"}, "notes_on_the_results": {"notes": ["Within 1.5 eV of the Fermi level the density of states, per eV and atom and averaged over about 0.1 eV, is highest (0.74) at +0.75 eV. Within 1.5 eV of the Fermi level it is lowest (0.36) at −0.95 eV."]}, "run_times": {"this_property": ["Our DFT code, r²SCAN single point with density of states (10 atoms, 256 k-points, 1,575-point k-mesh for the density of states): 33 s on 16 vCPUs (AMD EPYC)."]}}